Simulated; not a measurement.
{"material": "amorphous SiO₂/largely crystalline HfO₂ with an oxide layer of 75% Sc and 25% Gd", "family": "dipole layers between amorphous silica and largely crystalline hafnia", "design": {"dopant": "Sc", "codopant": "Gd", "share": 25}, "added_cations_1e14_per_cm2": {"Gd": 1.81, "Sc": 5.44}, "method": "Learned potentials made this structure. NEP89 quenched the two films, and PET-MAD relaxed them, and then, with every mass set to 25 u, melted the middle of the stack at 5000 K, held it at 3200 K for 4.5 ps, cooled it to 1400 K in 9 ps and then to 100 K, and relaxed it. r²SCAN in VASP at 420 eV (PAW, Γ point, dipole correction) then relaxed it for up to 12 steps, towards 0.12 eV/Å. Atoms tagged 0 stayed where the potentials put them, and those tagged 2 moved as one body. A threshold shift is the vacuum step of a blank, which is the same stack with a layer of HfO₂, less this stack's. The learned potential is poor for open 4f shells, so it melted Y in place of Gd, and only the DFT relaxation tells the two apart. There Gd is trivalent, with its 4f electrons held in the core, so their levels are left out of the gap. Our DFT code has no PAW file of Eu, Gd or Yb with 4f in the core, so VASP calculated these cells. The undoped ones are our DFT code's.", "check_against_measurements": "This method missed its check: for six elements, differences between mean shifts were 0.32 V off, where 0.25 was allowed and predicting no change gives 0.44. That supports a large change's direction, and not its size. The other quantities are unchecked. Measured with Gd alone, in other stacks: about −0.35 V from a cap of unknown dose, though +0.11 V without the gate's silicon overlayer (Caraveo-Frescas et al., Applied Physics Letters, 2012). Measured with Sc alone, in other stacks: −0.05 V for a whole film of its oxide, with fixed charge taken out (Adachi et al., ECS Transactions 11(4), 157, 2007).", "limits": "There is no silicon channel, gate metal or fixed charge, and the layer was put at the interface by hand. The potentials have no explicit long-range electrostatics. PET-MAD's energies favour large dipoles more than r²SCAN's do, so it probably exaggerates differences between layers. The slab's free faces can set its gap. The melt's height is fixed by an assumed volume for each oxide, which the added thickness mostly repeats.", "note": "This is one small glass. Its step scatters from glass to glass by 0.6 to 1.2 V, depending on the layer, so only the mean of many is a prediction. A state's shares are of its weight inside VASP's PAW spheres, and another division would give other shares.", "zero_of_the_shifts": "The blank only adds HfO₂ to HfO₂, which should shift nothing, yet its vacuum step lies 0.26 ± 0.05 V from that of the stack with no layer, for an unknown cause. So the zero of these shifts is unsure by about that much, and those from the blank were mostly more negative than the measured ones.", "threshold_shift_of_all_cells_V": {"mean": -0.302, "standard_error": 0.073, "cells": 128, "mean_from_the_stack_with_no_layer": -0.037}, "r2SCAN": {"vacuum_step_hafnia_less_silica_eV": 0.298, "slab_gap_eV": 3.636, "highest_filled_state_shares": {"Si": 0.0, "O": 0.95, "Hf": 0.05, "Sc": 0.0, "Gd": 0.0}, "lowest_empty_state_shares": {"Si": 0.01, "O": 0.09, "Hf": 0.06, "Sc": 0.83, "Gd": 0.02}, "threshold_shift_V": -1.842, "largest_force_left_eV_per_angstrom": 0.241, "dopants": {"Gd": {"effective_coordination_number": 5.74, "oxygen_bond_angstrom": 2.308, "share_of_its_oxygens_on_Si": 0.18, "share_of_its_oxygens_on_Hf": 0.73}, "Sc": {"effective_coordination_number": 5.14, "oxygen_bond_angstrom": 2.109, "share_of_its_oxygens_on_Si": 0.38, "share_of_its_oxygens_on_Hf": 0.62}}, "Si_O_Si_bridges": 43, "oxygens_on_one_Si": 10, "O_O_bonds": 0}, "structure_from_the_learned_potentials": {"cell_angstrom": [10.5, 10.5, 29.0], "elements": "Si O Si Si Si O O O O Si O O Si O O O O O Si O O Si O O Si Si O Si O Si O O O O Si O O Si O Si O O O Si Si O Si Si Si O Si O O O Si O O O O O O O O Si O O O O O Si O O Hf O Hf O O O O O O Hf O O O Hf Hf O Hf O O Hf Hf Hf O O Hf O Hf O O Hf Hf Hf O Hf O O O Hf O O Hf Hf Hf O O O O O O Hf O O Hf O O O O O O O O O O Hf O O Hf Hf O O O O O Sc O O O O Gd O Sc O Sc O O O Sc Gd O O Sc Sc", "tags": "00001001110001000001110011011001110110111000011011000011100110111100100022121212221221212222211121112112212222112212212112211122222111111211111111111111111111111111", "positions_angstrom": [[8.664, 9.329, 6.317], [10.185, 8.838, 6.256], [7.684, 6.596, 6.17], [7.259, 2.282, 8.596], [10.454, 7.718, 12.166], [2.057, 10.131, 6.238], [5.978, 1.662, 7.802], [2.81, 5.336, 11.152], [5.842, 8.702, 12.704], [2.838, 2.394, 9.152], [9.453, 3.037, 5.323], [3.985, 9.291, 7.713], [4.941, 5.082, 6.343], [9.88, 10.267, 9.468], [10.035, 4.465, 7.572], [1.264, 8.725, 8.302], [8.048, 9.364, 7.837], [1.68, 3.224, 8.369], [7.469, 8.053, 8.636], [3.42, 9.611, 12.393], [3.815, 7.331, 9.924], [1.901, 10.003, 12.148], [6.226, 5.941, 5.827], [8.746, 0.332, 5.707], [5.345, 4.302, 9.178], [4.187, 6.201, 11.061], [8.416, 2.32, 7.481], [8.426, 10.243, 10.194], [4.25, 3.15, 9.25], [5.539, 1.998, 6.256], [4.389, 0.881, 5.986], [0.542, 6.161, 12.335], [0.011, 7.949, 10.541], [7.664, 1.171, 9.767], [3.386, 0.126, 7.027], [2.465, 2.204, 10.705], [0.461, 5.003, 9.982], [2.026, 5.938, 6.191], [7.8, 8.684, 10.099], [4.947, 9.83, 11.89], [6.856, 3.722, 9.142], [6.88, 1.986, 5.334], [7.811, 8.13, 5.569], [4.512, 8.522, 9.014], [0.859, 4.606, 8.486], [8.542, 10.359, 11.802], [2.091, 2.428, 12.264], [1.22, 8.806, 6.68], [1.262, 5.08, 11.369], [5.362, 5.176, 10.526], [9.922, 4.499, 5.943], [8.8, 5.603, 5.548], [1.813, 5.718, 7.792], [5.887, 7.891, 8.496], [3.557, 8.946, 15.64], [0.966, 3.682, 12.188], [10.446, 3.572, 17.756], [4.932, 5.23, 7.947], [3.539, 5.602, 5.725], [1.719, 9.969, 10.531], [1.515, 0.986, 12.721], [0.9, 5.006, 5.427], [4.908, 9.613, 10.236], [0.592, 9.211, 9.679], [9.041, 7.612, 12.906], [0.942, 8.855, 12.761], [4.967, 3.49, 6.032], [1.839, 7.519, 5.938], [4.932, 2.574, 15.928], [8.409, 1.913, 5.91], [7.998, 6.759, 7.784], [3.024, 1.074, 8.271], [6.149, 5.245, 22.151], [7.26, 3.495, 21.86], [4.857, 3.57, 19.54], [9.982, 10.493, 21.663], [1.896, 3.03, 16.058], [7.591, 1.746, 23.674], [0.489, 1.781, 20.053], [4.782, 1.742, 23.626], [9.981, 3.488, 21.659], [3.484, 10.492, 23.25], [4.957, 8.311, 16.231], [2.012, 10.492, 21.858], [7.262, 10.497, 21.861], [5.565, 0.995, 14.745], [0.897, 1.742, 22.14], [4.824, 6.345, 12.52], [0.899, 8.742, 22.142], [2.34, 8.743, 23.672], [2.34, 1.745, 23.666], [8.736, 3.492, 23.248], [0.899, 5.241, 22.141], [9.859, 3.426, 19.62], [5.881, 5.2, 20.086], [0.042, 7.879, 15.077], [6.15, 8.746, 22.149], [7.2, 7.96, 15.024], [10.375, 6.783, 19.33], [3.111, 3.786, 18.747], [4.733, 10.495, 21.667], [1.72, 4.462, 17.574], [0.165, 9.377, 16.457], [8.736, 10.495, 23.25], [7.593, 5.243, 23.677], [9.714, 0.17, 19.498], [10.034, 1.743, 23.619], [4.783, 5.244, 23.625], [2.011, 6.992, 21.859], [6.146, 1.746, 22.15], [3.906, 10.387, 15.008], [10.318, 0.147, 15.138], [3.485, 6.991, 23.251], [3.482, 3.492, 23.25], [6.993, 1.515, 18.079], [9.979, 6.991, 21.659], [4.783, 8.742, 23.622], [0.826, 5.143, 19.966], [2.34, 5.242, 23.671], [8.504, 2.006, 19.405], [5.777, 1.83, 19.733], [8.739, 6.993, 23.25], [7.593, 8.749, 23.676], [8.813, 5.477, 19.384], [7.045, 5.743, 18.529], [6.129, 3.909, 17.918], [4.732, 6.993, 21.666], [10.034, 5.24, 23.616], [4.732, 3.493, 21.667], [2.012, 3.494, 21.854], [10.035, 8.738, 23.618], [9.482, 2.694, 13.995], [7.884, 10.209, 18.517], [7.384, 0.268, 14.325], [0.849, 6.435, 17.601], [6.941, 8.884, 17.013], [8.947, 8.208, 16.999], [7.261, 6.996, 21.866], [3.57, 3.719, 15.119], [8.89, 6.704, 15.352], [7.949, 2.433, 16.555], [6.113, 0.246, 16.715], [7.814, 5.555, 16.679], [6.526, 7.611, 18.439], [2.869, 5.352, 16.13], [6.426, 4.628, 12.846], [8.036, 3.889, 11.98], [3.209, 3.003, 13.267], [0.116, 8.755, 19.744], [6.382, 2.864, 13.888], [7.957, 1.807, 12.728], [7.814, 5.34, 14.119], [5.215, 7.139, 14.39], [5.478, 0.744, 12.483], [6.768, 3.934, 15.813], [3.247, 7.72, 14.545], [2.174, 8.839, 16.51], [0.019, 0.442, 17.747], [9.552, 4.478, 13.335], [10.204, 2.119, 15.984], [5.212, 5.107, 14.8], [10.431, 5.366, 14.987], [7.692, 9.103, 13.299], [1.601, 6.796, 15.516]]}, "structure_after_r2SCAN": {"cell_angstrom": [10.5, 10.5, 29.0], "elements": "Si O Si Si Si O O O O Si O O Si O O O O O Si O O Si O O Si Si O Si O Si O O O O Si O O Si O Si O O O Si Si O Si Si Si O Si O O O Si O O O O O O O O Si O O O O O Si O O Hf O Hf O O O O O O Hf O O O Hf Hf O Hf O O Hf Hf Hf O O Hf O Hf O O Hf Hf Hf O Hf O O O Hf O O Hf Hf Hf O O O O O O Hf O O Hf O O O O O O O O O O Hf O O Hf Hf O O O O O Sc O O O O Gd O Sc O Sc O O O Sc Gd O O Sc Sc", "tags": "00001001110001000001110011011001110110111000011011000011100110111100100022121212221221212222211121112112212222112212212112211122222111111211111111111111111111111111", "positions_angstrom": [[8.664, 9.329, 6.317], [10.185, 8.838, 6.256], [7.684, 6.596, 6.17], [7.259, 2.282, 8.596], [10.268, 7.746, 12.077], [2.057, 10.131, 6.238], [5.978, 1.662, 7.802], [2.656, 5.43, 11.22], [5.829, 8.929, 12.832], [2.818, 2.382, 9.17], [9.453, 3.037, 5.323], [3.985, 9.291, 7.713], [4.941, 5.082, 6.343], [9.832, 10.287, 9.496], [10.035, 4.465, 7.572], [1.264, 8.725, 8.302], [8.048, 9.364, 7.837], [1.68, 3.224, 8.369], [7.469, 8.053, 8.636], [3.344, 9.561, 12.332], [3.705, 7.328, 9.799], [1.822, 9.979, 12.134], [6.226, 5.941, 5.827], [8.746, 0.332, 5.707], [5.301, 4.307, 9.202], [4.026, 6.277, 11.005], [8.416, 2.32, 7.481], [8.385, 10.265, 10.255], [4.231, 3.134, 9.243], [5.539, 1.998, 6.256], [4.389, 0.881, 5.986], [0.329, 6.173, 12.324], [-0.036, 7.93, 10.46], [7.636, 1.204, 9.785], [3.386, 0.126, 7.027], [2.42, 2.222, 10.718], [0.401, 5.006, 9.961], [2.026, 5.938, 6.191], [7.774, 8.714, 10.095], [4.88, 9.898, 11.893], [6.813, 3.718, 9.152], [6.88, 1.986, 5.334], [7.811, 8.13, 5.569], [4.512, 8.522, 9.014], [0.859, 4.606, 8.486], [8.44, 10.48, 11.847], [1.96, 2.43, 12.263], [1.22, 8.806, 6.68], [1.112, 5.089, 11.396], [5.185, 5.178, 10.553], [9.922, 4.499, 5.943], [8.8, 5.603, 5.548], [1.813, 5.718, 7.792], [5.887, 7.891, 8.496], [3.207, 9.213, 15.488], [0.835, 3.672, 12.156], [9.807, 3.89, 17.587], [4.932, 5.23, 7.947], [3.539, 5.602, 5.725], [1.658, 9.974, 10.516], [1.417, 0.962, 12.696], [0.9, 5.006, 5.427], [4.898, 9.571, 10.252], [0.545, 9.219, 9.653], [8.819, 7.723, 12.699], [0.813, 8.831, 12.724], [4.967, 3.49, 6.032], [1.839, 7.519, 5.938], [4.486, 2.823, 15.88], [8.409, 1.913, 5.91], [7.998, 6.759, 7.784], [3.024, 1.074, 8.271], [5.331, 5.632, 21.992], [6.442, 3.882, 21.701], [4.13, 3.888, 19.415], [9.164, 10.88, 21.504], [1.366, 3.3, 15.93], [6.773, 2.133, 23.515], [-0.21, 2.192, 19.908], [3.964, 2.13, 23.467], [9.163, 3.875, 21.5], [2.666, 10.879, 23.09], [4.617, 8.615, 16.1], [1.194, 10.879, 21.698], [6.444, 10.884, 21.702], [5.207, 1.277, 14.66], [0.079, 2.129, 21.981], [4.688, 6.622, 12.406], [0.081, 9.129, 21.983], [1.522, 9.13, 23.513], [1.522, 2.132, 23.507], [7.919, 3.88, 23.088], [0.081, 5.628, 21.982], [9.189, 3.858, 19.461], [5.043, 5.572, 19.935], [-0.526, 8.121, 15.1], [5.332, 9.134, 21.99], [7.022, 8.203, 15.157], [9.61, 7.234, 19.12], [2.437, 4.148, 18.539], [3.915, 10.882, 21.507], [1.051, 4.813, 17.363], [-0.25, 9.554, 16.512], [7.918, 10.882, 23.09], [6.775, 5.631, 23.518], [9.098, 0.576, 19.386], [9.216, 2.13, 23.46], [3.965, 5.631, 23.466], [1.193, 7.379, 21.7], [5.328, 2.133, 21.991], [3.533, 10.647, 14.836], [9.637, 0.19, 15.134], [2.667, 7.379, 23.092], [2.664, 3.879, 23.09], [6.339, 1.879, 17.996], [9.162, 7.378, 21.5], [3.965, 9.129, 23.463], [0.04, 5.54, 19.789], [1.522, 5.629, 23.512], [7.855, 2.384, 19.234], [5.067, 2.155, 19.624], [7.921, 7.38, 23.091], [6.775, 9.136, 23.517], [8.084, 5.818, 19.311], [6.328, 6.057, 18.505], [5.533, 4.151, 17.883], [3.914, 7.38, 21.507], [9.217, 5.628, 23.457], [3.914, 3.88, 21.508], [1.194, 3.881, 21.695], [9.217, 9.125, 23.459], [9.106, 2.901, 13.841], [7.321, 10.558, 18.418], [7.029, 0.578, 14.258], [0.254, 6.789, 17.444], [6.523, 9.195, 17.01], [8.586, 8.305, 17.319], [6.443, 7.383, 21.707], [3.101, 3.955, 15.115], [8.529, 6.782, 15.582], [7.384, 2.678, 16.452], [5.648, 0.515, 16.596], [7.21, 5.79, 16.723], [5.946, 7.956, 18.368], [2.335, 5.642, 15.983], [6.072, 4.88, 12.827], [7.691, 4.208, 11.929], [3.008, 3.037, 13.323], [-0.493, 9.138, 19.68], [5.994, 3.099, 13.799], [7.546, 2.014, 12.54], [7.457, 5.576, 14.188], [4.98, 7.417, 14.33], [5.233, 0.918, 12.33], [6.255, 4.204, 15.776], [2.957, 7.936, 14.443], [1.77, 9.122, 16.298], [-0.469, 0.687, 17.667], [9.151, 4.748, 13.296], [9.644, 2.288, 15.892], [4.757, 5.357, 14.721], [10.07, 5.575, 14.997], [7.745, 9.352, 13.533], [1.197, 7.123, 15.314]]}, "run_times": ["melt and quench of 2 cells with the learned potential PET-MAD, 64 runs (164 atoms): 2,049 to 6,253 s each on 4 vCPUs (AMD EPYC, Intel Xeon).", "r²SCAN relaxation in VASP, 128 runs (164 atoms): 1,185 to 4,456 s each on 16 vCPUs (AMD EPYC, Intel Xeon).", "HSE06 single point in VASP, 4 runs (164 atoms): 1,251 to 1,996 s each on 16 vCPUs (AMD EPYC, Intel Xeon)."]}